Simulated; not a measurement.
{"formula": "Ag2Ga2TeS3", "space_group": "C2", "property": "effective masses", "method": {"name": "r²SCAN without spin–orbit coupling or phonons, as the bare bands' conductivity masses, averaged over each edge's carriers at 300 K", "program": "The DFT code and BoltzTraP2 26.3.1", "known_error": "In our tests against HSE06 with spin–orbit coupling, r²SCAN's mean masses were 8% off for the electrons of 12 semiconductors and 13% off for the holes of nine, which were mostly too light."}, "notes": ["A carrier's mass is the harmonic mean over directions.", "The distance to the next band is the least at one k-point, among the states within 0.1 eV of the edge.", "Spin–orbit coupling on its heavy atoms can change the masses markedly.", "The remaining notes are on the crystal's structure and ground state.", "r²SCAN puts Cu's and Ag's filled d levels too high, so such a compound's gap is typically 0.6 to 1.1 eV too narrow, and can close."], "structure": {"cell": {"a": 12.137, "b": 5.794, "c": 6.043, "beta": 117.6}, "sites": [["Ag", "4c", 0.1429, 0, 0.8713], ["Ga", "4c", 0.1291, 0.458, 0.3925], ["Te", "2a", 0, 0.7061, 0], ["S", "2b", 0, 0.2491, 0.5], ["S", "4c", 0.2499, 0.7134, 0.704]], "relaxed_in": "r²SCAN", "starting_structure": "a calculated one, made by putting other elements into a structure from the Materials Project or the Crystallography Open Database and relaxing it with the learned potential PET-OMat"}, "values": {"electron_mass_mₑ": 0.17, "electron_masses_by_direction_mₑ": {"at 20° from the normal to the bc plane": 0.15, "along b": 0.17, "at 20° from c": 0.18}, "electron_density_of_states_mass_mₑ": 0.16, "effective_density_of_conduction_states_at_300_K_per_cm3": 1.6e+18, "conduction_bottom_at": "Γ", "distance_to_the_next_conduction_band_eV": 1.46, "hole_mass_mₑ": 0.76, "hole_masses_by_direction_mₑ": {"at 30° from the normal to the ab plane": 0.4, "along b": 1.1, "at 30° from a": 2.0}, "hole_density_of_states_mass_mₑ": 0.93, "effective_density_of_valence_states_at_300_K_per_cm3": 2.3e+19, "valence_top_at": "Γ", "distance_to_the_next_valence_band_eV": 0.13}, "ground_state": {"method": "r²SCAN", "program": "dft", "energy_above_hull_meV_per_atom": 25, "magnetic_order": "none"}, "run_times": {"this_property": ["r²SCAN single point with band energies (8 atoms, 60 k-points, bands at 86 k-points): 23 s on 4 vCPUs (AMD EPYC).", "r²SCAN single point with band energies, 4 runs (8 atoms, 60 k-points): from 12 s (bands at 287 k-points) to 28 s (bands at 268 k-points) on 16 vCPUs, summing to 80 s.", "BoltzTraP2, band interpolation and Boltzmann transport (8 atoms, 4 bands, 617 irreducible k-points): 6 s on 4 vCPUs (AMD EPYC).", "Together these used 23 vCPU-minutes."]}}